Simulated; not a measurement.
{"formula": "AuAsSe", "space_group": "Pca2_1", "property": "Seebeck coefficient against doping and temperature", "of": {"carriers": "electrons"}, "method": {"name": "Boltzmann equation at a constant relaxation time, on HSE06's bands with spin–orbit coupling, as our own script fitted them to its levels and r²SCAN's", "program": "The DFT code and BoltzTraP2 26.3.1", "known_error": "In our tests on 16 doped crystals with gaps under 1 eV in r²SCAN, it missed 66 measured coefficients by 20 μV/K in the median, and nine in ten by under 70. Our checks add no k-points between the lines that a note describes, so a value can occasionally be off by several times what they show, above all where many bands cross near an edge, as in a supercell."}, "notes": ["Each mass is that of one parabolic band with as many electrons and the same conductivity or Seebeck coefficient. Those are of the electrons alone, and count the undoped crystal's own among them.", "The values without an axis are for grains of all orientations side by side.", "While one sign of carrier conducts, the coefficient depends on how the relaxation time changes with energy, and not on its length. The second set of values has scattering in proportion to the density of states, which in doped crystals missed measurements by more, nearly always falling short, and sometimes had the wrong sign.", "Doping only moves the Fermi level in the static crystal's bands, which is crude at 10²¹ per cm³. Phonon drag and polarons are left out, and whether the crystal can be so doped or so heated isn't calculated.", "The remaining notes are on the crystal's structure and ground state.", "The crystal lies 16 meV per atom above another structure of this formula, one from our own calculations in space group Pbca."], "caution": "Some of these results are doubtful; see the notes after them.", "structure": {"cell": {"a": 8.079, "b": 5.978, "c": 5.791}, "sites": [["Au", "4a", 0.0025, 0.2413, 0], ["As", "4a", 0.1003, 0.1348, 0.3932], ["Se", "4a", 0.0964, 0.6386, 0.1003]], "relaxed_in": "r²SCAN+rVV10", "starting_structure": "a calculated one from the Open Quantum Materials Database"}, "values": {"net_doping_per_cm3": [1e+18, 1e+19, 1e+20, 1e+21], "seebeck_coefficient_microvolt_per_K": {"300 K": [-416, -225, -71, -23], "600 K": [-502, -311, -136, -52], "900 K": [-232, -359, -191, -81]}, "seebeck_coefficient_with_scattering_by_density_of_states_microvolt_per_K": {"300 K": [-369, -180, -38, 14], "600 K": [-451, -257, -81, 15], "900 K": [-372, -301, -120, 7]}, "seebeck_coefficient_by_axis_microvolt_per_K": {"a": {"300 K": [-412, -221, -68, -7], "600 K": [-491, -304, -127, -29], "900 K": [-29, -333, -176, -64]}, "b": {"300 K": [-433, -242, -89, -34], "600 K": [-533, -342, -166, -68], "900 K": [-329, -400, -227, -97]}, "c": {"300 K": [-412, -220, -63, -17], "600 K": [-493, -300, -123, -42], "900 K": [-322, -348, -174, -68]}}, "conductivity_over_relaxation_time_1e18_per_ohm_m_s": {"300 K": [0.091, 0.9, 8.2, 51], "600 K": [0.084, 0.82, 7.5, 48], "900 K": [0.18, 0.75, 6.7, 44]}, "conductivity_over_relaxation_time_by_axis_1e18_per_ohm_m_s": {"a": {"300 K": [0.074, 0.73, 6.3, 28], "600 K": [0.065, 0.64, 5.6, 26], "900 K": [0.17, 0.56, 4.8, 24]}, "b": {"300 K": [0.056, 0.56, 6.3, 71], "600 K": [0.061, 0.61, 6.4, 67], "900 K": [0.15, 0.65, 6.4, 60]}, "c": {"300 K": [0.14, 1.4, 12, 53], "600 K": [0.12, 1.2, 10, 50], "900 K": [0.23, 1.0, 8.9, 47]}}, "undoped_seebeck_coefficient_microvolt_per_K": {"600 K": -116, "900 K": -73}, "undoped_seebeck_coefficient_with_scattering_by_density_of_states_microvolt_per_K": {"600 K": -498, "900 K": -332}, "undoped_seebeck_coefficient_by_axis_microvolt_per_K": {"a": {"600 K": 156, "900 K": 161}, "b": {"600 K": -182, "900 K": -191}, "c": {"600 K": -314, "900 K": -212}}, "undoped_conductivity_over_relaxation_time_1e18_per_ohm_m_s": {"600 K": 0.009, "900 K": 0.16}, "undoped_conductivity_over_relaxation_time_by_axis_1e18_per_ohm_m_s": {"a": {"600 K": 0.0096, "900 K": 0.17}, "b": {"600 K": 0.0063, "900 K": 0.12}, "c": {"600 K": 0.011, "900 K": 0.18}}, "undoped_carriers_of_each_sign_per_cm3": {"600 K": 6.6e+16, "900 K": 1.3e+18}, "fermi_level_above_the_conduction_band_bottom_eV": {"300 K": [-0.06, 0.01, 0.13, 0.45], "600 K": [-0.18, -0.05, 0.11, 0.43], "900 K": [-0.27, -0.14, 0.07, 0.4]}, "conductivity_mass_in_electron_masses": {"300 K": [0.31, 0.31, 0.35, 0.56], "600 K": [0.34, 0.34, 0.38, 0.59], "900 K": [0.38, 0.39, 0.42, 0.65]}, "seebeck_mass_in_electron_masses": {"300 K": [0.55, 0.55, 0.53, 0.77], "600 K": [0.56, 0.56, 0.58, 0.87], "900 K": [0.6, 0.61, 0.64, 0.94]}, "highest_power_factor_over_relaxation_time_1e10_W_per_m_K2_s": {"300 K": 5.5, "600 K": 15, "900 K": 29}, "doping_at_that_power_factor_per_cm3": {"300 K": 3e+19, "600 K": 4e+20, "900 K": 5e+20}, "seebeck_coefficient_at_that_power_factor_microvolt_per_K": {"300 K": -138, "600 K": -75, "900 K": -102}, "with_a_coefficient_of_at_least_100_microvolt_per_K": {"highest_power_factor_over_relaxation_time_1e10_W_per_m_K2_s": {"600 K": 14}, "doping_at_that_power_factor_per_cm3": {"600 K": 1e+20}, "seebeck_coefficient_at_that_power_factor_microvolt_per_K": {"600 K": -139}}, "gap_of_these_bands_eV": 0.71}, "ground_state": {"method": "r²SCAN+rVV10", "program": "dft", "energy_above_hull_meV_per_atom": 16, "magnetic_order": "none"}, "notes_on_the_results": {"notes": ["The bands are r²SCAN's, corrected by a fit to HSE06's own levels at 38 k-points. Near the edges the fit misses a point that is left out of it by about 5 meV, on average.", "The bands have a gap of 0.71 eV. HSE06 was made self-consistent on a thin k-mesh, which can widen a narrow gap by about 0.05 eV.", "Within 0.3 eV of their bottom, the conduction bands have minima at a point near k = (0, 0.45, 0.31) (2 valleys) and at a point near k = (0, 0.5, 0.39) (2 valleys, 0.29 eV higher). Here k is in the reciprocal axes of the conventional cell. Valleys with a barrier of under 15 meV between them count as one. Where two bands cross, the interpolation can make the crossing look like a valley.", "The sums count the calculated bands' states within 1.2 eV of the band edges, with BoltzTraP2's limit on the Fermi function's argument (fd._FD_XMAX) set to 60. For the second set, our script finds the mean squared velocity at each energy in bins of 0.005 meV, on up to eight randomly shifted k-meshes.", "BoltzTraP2 interpolated the bands from 1,293 k-points that symmetry leaves distinct, and misses further points near the edges by about 2 meV. The crystal's lattice planes lie up to 8.1 Å apart, so each k-point near a band edge was put on a line of 12 across the zone, at right angles to those planes. As a check, the sums were repeated with lines of half as many, and with a Fourier series that is smoother from one line to the next, each time with other random shifts. That changes the given tables of Seebeck coefficients and conductivities by 5% or less, with a coefficient's size taken as at least 86 μV/K and at most 500.", "The undoped crystal's own electrons and holes change the coefficient by 10 μV/K or more up to 10¹⁹ per cm³ at 900 K, and the second set's often at heavier doping and lower temperature too. Those values hang on the gap, and on giving electrons and holes the same relaxation time.", "The undoped values hang on the gap, and the coefficient above all on the assumption that electrons and holes have the same relaxation time. At 600 K they hold only for a perfect crystal, since a real one's defects can outnumber so few carriers. At 300 K so few carriers cross the gap that they aren't given.", "The highest power factor is sought among the dopings of 10¹⁷ to 10²¹ per cm³ that give the coefficient the carriers' own sign, and leave the Fermi level within 0.5 eV of the gap. At 600 K its coefficient is under 100 μV/K in size, so the carriers' own conduction of heat would leave a poor thermoelectric.", "The remaining notes are on the crystal's structure and ground state.", "In r²SCAN+rVV10, a gap as narrow as this crystal's is often half the real one, or less."]}, "run_times": {"this_property": ["r²SCAN single point, 2 runs (12 atoms): 16 s (36 k-points) and 50 s (150 k-points) on 4 vCPUs (AMD EPYC).", "r²SCAN single point with band energies (12 atoms, 90 k-points, bands at 116 k-points): 23 s on 16 vCPUs (AMD EPYC).", "r²SCAN single point with band energies, 2 runs (12 atoms, 90 k-points): 26 s (bands at 10 k-points) and 34 s (bands at 31 k-points) on 4 vCPUs (AMD EPYC).", "r²SCAN+SOC single point with band energies, 11 runs (12 atoms, 72 k-points): from 17 s (bands at 12 k-points) to 95 s (bands at 59 k-points) on 16 vCPUs, summing to 9.7 min.", "Gaussian-process model of a hybrid's correction to the bands, 3 runs: 2 s each on 4 vCPUs (AMD EPYC), summing to 6 s.", "HSE06+SOC single point with band energies, 4 runs (12 atoms, 18 k-points, light settings): from 2.0 min (bands at 6 k-points) to 3.0 min (bands at 9 k-points) on 32 vCPUs (Intel Xeon), summing to 9.7 min.", "r²SCAN+SOC single point with band energies, 11 runs (12 atoms, 72 k-points, bands at 77 k-points): 1.9 to 4.2 min each on 16 vCPUs (Intel Xeon), summing to 28 min.", "BoltzTraP2, band interpolation and Boltzmann transport, 3 runs (12 atoms, 16 bands): from 32 s to 65 s (both of those: 1,293 irreducible k-points) on 4 vCPUs (AMD EPYC), summing to 2.6 min.", "BoltzTraP2, band interpolation and search for valleys (12 atoms, 16 bands, 452 irreducible k-points): 18 s on 4 vCPUs (AMD EPYC).", "Together these used 16 vCPU-hours."]}}